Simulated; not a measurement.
{"series": "On oxides, a metal atom takes 3 OiPr", "what_changes": "the surface", "about": "These values are gathered from the members' own records, and the series may have further members that aren't given here. A pair of members is compared in the methods that have both. The methods disagree on it if two put it in opposite orders, each by more than any stated margin, and it's otherwise too close to tell if one is within that margin. Signs are counted likewise. A percentage is null where the mean size is within the margin. Agreement between methods doesn't show that they're right.", "quantities": [{"quantity": "the energy to take up the last ligand from its acid, in eV", "methods_and_checks": ["A model of a step in thermal atomic layer etching. Materials and reagents are varied systematically, so this pair needn't be a known or workable etch. Each value is the energy of its equation's right side less the left, so a large positive one is a very unfavourable step. What isn't in square brackets is a gas. Each gas is the one written molecule, though some would condense or form dimers, as those of Al and Ga do strongly. Plane-wave PAW DFT, with no zero-point terms. Learned potentials proposed the structures, r²SCAN+rVV10 converged them, and any other method is a single point on those. RPBE has no dispersion term, so can put a state that dispersion binds, as it does a large adsorbed molecule, far too high. This sort missed our check against whether acetylacetone etches oxide powders continuously, a little or not at all, which tests only an order. Over 9 cases, the energy of an atom's whole removal from one flat face in r²SCAN+rVV10 put 7 of 20 like pairs (35%) in the measured order, where the mark was 75% and chance gives 50%. So these energies alone don't tell which oxides an acid etches. No other acid was tested. Split afterwards, 4 of 6 pairs of one valence were right, but only 3 of the other 14. The likely reason is that these energies lack the entropy of the gas that is used up, and so favour a metal that takes more ligands. With two or more ligands on the atom, one search alone can miss a far lower form. "], "members": [{"member": "amorphous SiO₂ with 1.4 free OH per nm²", "note": "[Si with 2 OiPr, 2 H] + iPrOH → [Si with 3 OiPr, 3 H]. With 2 OiPr, 1 of the surface's own O has changed site. That state's energy includes this, on which the methods can differ much. With 3 OiPr, 1 proton lies under the surface, and no way there was calculated. So that state's energy isn't that of binding on top. With 3 OiPr, 1 of the surface's own O has changed site. That state's energy includes this, on which the methods can differ much. With 3 OiPr, the Si atom has moved 2.2 Å from its site, and is already partly removed. OiPr is isopropoxide. The reacting Si is in a strained three-membered ring, so it's probably more reactive than most of a silica surface. The whole face can rebuild to a lower form. Its own record lists a doubt.", "r²SCAN+rVV10": -0.97, "HSE06-D3(BJ)": -0.93, "rev-vdW-DF2": -0.92, "RPBE": -0.32, "ωB97M-V": -0.98}, {"member": "bare bixbyite In₂O₃(111)", "note": "No reliable value was found."}, {"member": "bare monoclinic HfO₂(-111)", "note": "No reliable value was found."}, {"member": "bare monoclinic ZrO₂(-111)", "note": "[Zr with 2 OiPr, 2 H] + iPrOH → [Zr with 3 OiPr, 3 H]. With 2 OiPr, 1 of the surface's own O has changed site. That state's energy includes this, on which the methods can differ much. With 2 OiPr, a ligand is mainly bonded to a neighbouring Zr atom. With 3 OiPr, 2 of the surface's own O have changed site. That state's energy includes this, on which the methods can differ much. With 3 OiPr, a ligand is mainly bonded to a neighbouring Zr atom. OiPr is isopropoxide. By a learned potential, the surface with 3 OiPr on its Zr atom and 3 H on its O atoms is metastable by about 0.6 eV.", "HSE06-D3(BJ)": -0.85, "rev-vdW-DF2": -0.58, "ωB97M-V": -0.85}, {"member": "bare rutile SnO₂(110)", "note": "[Sn with 2 OiPr, 2 H] + iPrOH → [Sn with 3 OiPr, 3 H]. With 3 OiPr, the Sn atom has moved 5.7 Å from its site, and is already partly removed. OiPr is isopropoxide. By a learned potential, the surface with 3 OiPr on its Sn atom and 3 H on its O atoms is metastable by about 2.2 eV. Its own record lists a doubt.", "r²SCAN+rVV10": -1.89, "HSE06-D3(BJ)": -1.97, "rev-vdW-DF2": -1.42, "RPBE": -0.67, "ωB97M-V": -2.1}, {"member": "bare rutile TiO₂(110)", "note": "[Ti with 2 OiPr, 2 H] + iPrOH → [Ti with 3 OiPr, 3 H]. With 3 OiPr, the Ti atom has moved 5.2 Å from its site, and is already partly removed. OiPr is isopropoxide. By a learned potential, the surface with 2 OiPr on its Ti atom and 2 H on its O atoms is metastable by about 1.3 eV. Its own record lists a doubt.", "r²SCAN+rVV10": -1.96, "HSE06-D3(BJ)": -1.94, "rev-vdW-DF2": -1.76, "RPBE": -0.63, "ωB97M-V": -2.08}, {"member": "bare α-Al₂O₃(0001)", "note": "[Al with 2 OiPr, 2 H] + iPrOH → [Al with 3 OiPr, 3 H]. With 2 OiPr, the Al atom has moved 3.0 Å from its site. With 3 OiPr, the Al atom has moved 5.6 Å from its site. OiPr is isopropoxide.", "r²SCAN+rVV10": -3.48, "HSE06-D3(BJ)": -3.49, "rev-vdW-DF2": -3.2, "RPBE": -2.17, "ωB97M-V": -3.5}, {"member": "bare β-Ga₂O₃(010)", "note": "[Ga with 2 OiPr, 2 H] + iPrOH → [Ga with 3 OiPr, 3 H]. With 2 OiPr, 1 of the surface's own O has changed site. That state's energy includes this, on which the methods can differ much. With 3 OiPr, 1 of the surface's own O has changed site. That state's energy includes this, on which the methods can differ much. With 3 OiPr, the Ga atom has moved 3.5 Å from its site, and is already partly removed. OiPr is isopropoxide. The whole face can rebuild to a lower form.", "r²SCAN+rVV10": -1.6, "HSE06-D3(BJ)": -1.55, "rev-vdW-DF2": -1.48, "RPBE": -1.16, "ωB97M-V": -1.53}]}, {"quantity": "the energy for the atom to leave with its ligands, in eV", "methods_and_checks": ["A model of a step in thermal atomic layer etching. Materials and reagents are varied systematically, so this pair needn't be a known or workable etch. Each value is the energy of its equation's right side less the left, so a large positive one is a very unfavourable step. What isn't in square brackets is a gas. Each gas is the one written molecule, though some would condense or form dimers, as those of Al and Ga do strongly. Plane-wave PAW DFT, with no zero-point terms. Learned potentials proposed the structures, r²SCAN+rVV10 converged them, and any other method is a single point on those. RPBE has no dispersion term, so can put a state that dispersion binds, as it does a large adsorbed molecule, far too high. This sort missed our check against whether acetylacetone etches oxide powders continuously, a little or not at all, which tests only an order. Over 9 cases, the energy of an atom's whole removal from one flat face in r²SCAN+rVV10 put 7 of 20 like pairs (35%) in the measured order, where the mark was 75% and chance gives 50%. So these energies alone don't tell which oxides an acid etches. No other acid was tested. Split afterwards, 4 of 6 pairs of one valence were right, but only 3 of the other 14. The likely reason is that these energies lack the entropy of the gas that is used up, and so favour a metal that takes more ligands. With two or more ligands on the atom, one search alone can miss a far lower form. "], "members": [{"member": "bare bixbyite In₂O₃(111)", "note": "No reliable value was found."}, {"member": "bare α-Al₂O₃(0001)", "note": "[Al with 3 OiPr, 3 H] → [vacancy, 3 H] + Al(OiPr)₃. With 3 OiPr, the Al atom has moved 5.6 Å from its site.", "r²SCAN+rVV10": 7.62, "HSE06-D3(BJ)": 7.87, "rev-vdW-DF2": 7.0, "RPBE": 4.7, "ωB97M-V": 7.69}, {"member": "bare β-Ga₂O₃(010)", "note": "[Ga with 3 OiPr, 3 H] → [vacancy, 3 H] + Ga(OiPr)₃. With 3 OiPr, 1 of the surface's own O has changed site. That state's energy includes this, on which the methods can differ much. With 3 OiPr, the Ga atom has moved 3.5 Å from its site, and is already partly removed. Around the vacancy, 1 of the surface's own O has changed site. That state's energy includes this, on which the methods can differ much. The whole face can rebuild to a lower form.", "r²SCAN+rVV10": 5.26, "HSE06-D3(BJ)": 5.21, "rev-vdW-DF2": 4.44, "RPBE": 2.07, "ωB97M-V": 5.32}], "agreement": {"margin": 0.03, "all methods but RPBE": {"on_each_member's_sign": {"agree": 2, "disagree": 0}, "on_each_pair's_order": {"agree": 1, "disagree": 0}}, "all methods": {"on_each_member's_sign": {"agree": 2, "disagree": 0}, "on_each_pair's_order": {"agree": 1, "disagree": 0}}, "HSE06-D3(BJ) against r²SCAN+rVV10": {"on_each_member's_sign": {"agree": 2, "disagree": 0}, "on_each_pair's_order": {"agree": 1, "disagree": 0}, "mean_difference": 0.1, "mean_absolute_difference_as_percent_of_the_mean_size": 2.3, "mean_absolute_difference_in_changes_between_members_as_percent_of_their_mean_size": 12.7}, "rev-vdW-DF2 against r²SCAN+rVV10": {"on_each_member's_sign": {"agree": 2, "disagree": 0}, "on_each_pair's_order": {"agree": 1, "disagree": 0}, "mean_difference": -0.72, "mean_absolute_difference_as_percent_of_the_mean_size": 11.2, "mean_absolute_difference_in_changes_between_members_as_percent_of_their_mean_size": 8.5}, "ωB97M-V against r²SCAN+rVV10": {"on_each_member's_sign": {"agree": 2, "disagree": 0}, "on_each_pair's_order": {"agree": 1, "disagree": 0}, "mean_difference": 0.065, "mean_absolute_difference_as_percent_of_the_mean_size": 1.0, "mean_absolute_difference_in_changes_between_members_as_percent_of_their_mean_size": 0.4}, "RPBE against r²SCAN+rVV10": {"on_each_member's_sign": {"agree": 2, "disagree": 0}, "on_each_pair's_order": {"agree": 1, "disagree": 0}, "mean_difference": -3.05, "mean_absolute_difference_as_percent_of_the_mean_size": 47.4, "mean_absolute_difference_in_changes_between_members_as_percent_of_their_mean_size": 11.4}}}, {"quantity": "the energy of the whole removal from this site, in eV", "methods_and_checks": ["A model of a step in thermal atomic layer etching. Materials and reagents are varied systematically, so this pair needn't be a known or workable etch. Each value is the energy of its equation's right side less the left, so a large positive one is a very unfavourable step. What isn't in square brackets is a gas. Each gas is the one written molecule, though some would condense or form dimers, as those of Al and Ga do strongly. Plane-wave PAW DFT, with no zero-point terms. Learned potentials proposed the structures, r²SCAN+rVV10 converged them, and any other method is a single point on those. RPBE has no dispersion term, so can put a state that dispersion binds, as it does a large adsorbed molecule, far too high. This sort missed our check against whether acetylacetone etches oxide powders continuously, a little or not at all, which tests only an order. Over 9 cases, the energy of an atom's whole removal from one flat face in r²SCAN+rVV10 put 7 of 20 like pairs (35%) in the measured order, where the mark was 75% and chance gives 50%. So these energies alone don't tell which oxides an acid etches. No other acid was tested. Split afterwards, 4 of 6 pairs of one valence were right, but only 3 of the other 14. The likely reason is that these energies lack the entropy of the gas that is used up, and so favour a metal that takes more ligands. With two or more ligands on the atom, one search alone can miss a far lower form. "], "members": [{"member": "bare bixbyite In₂O₃(111)", "note": "[surface] + 3 iPrOH → [vacancy, 3 H] + In(OiPr)₃.", "r²SCAN+rVV10": 1.34, "HSE06-D3(BJ)": 1.41, "rev-vdW-DF2": 1.2, "RPBE": 1.32, "ωB97M-V": 1.42}, {"member": "bare α-Al₂O₃(0001)", "note": "[surface] + 3 iPrOH → [vacancy, 3 H] + Al(OiPr)₃.", "r²SCAN+rVV10": -0.53, "HSE06-D3(BJ)": -0.26, "rev-vdW-DF2": -0.48, "RPBE": -0.1, "ωB97M-V": -0.45}, {"member": "bare β-Ga₂O₃(010)", "note": "[surface] + 3 iPrOH → [vacancy, 3 H] + Ga(OiPr)₃. Around the vacancy, 1 of the surface's own O has changed site. That state's energy includes this, on which the methods can differ much. The whole face can rebuild to a lower form.", "r²SCAN+rVV10": -2.1, "HSE06-D3(BJ)": -2.0, "rev-vdW-DF2": -2.02, "RPBE": -1.87, "ωB97M-V": -2.05}], "agreement": {"margin": 0.03, "all methods but RPBE": {"on_each_member's_sign": {"agree": 3, "disagree": 0}, "on_each_pair's_order": {"agree": 3, "disagree": 0}}, "all methods": {"on_each_member's_sign": {"agree": 3, "disagree": 0}, "on_each_pair's_order": {"agree": 3, "disagree": 0}}, "HSE06-D3(BJ) against r²SCAN+rVV10": {"on_each_member's_sign": {"agree": 3, "disagree": 0}, "on_each_pair's_order": {"agree": 3, "disagree": 0}, "mean_difference": 0.147, "mean_absolute_difference_as_percent_of_the_mean_size": 11.1, "mean_absolute_difference_in_changes_between_members_as_percent_of_their_mean_size": 5.8}, "rev-vdW-DF2 against r²SCAN+rVV10": {"on_each_member's_sign": {"agree": 3, "disagree": 0}, "on_each_pair's_order": {"agree": 3, "disagree": 0}, "mean_difference": -0.00333, "mean_absolute_difference_as_percent_of_the_mean_size": 6.8, "mean_absolute_difference_in_changes_between_members_as_percent_of_their_mean_size": 6.4}, "ωB97M-V against r²SCAN+rVV10": {"on_each_member's_sign": {"agree": 3, "disagree": 0}, "on_each_pair's_order": {"agree": 3, "disagree": 0}, "mean_difference": 0.07, "mean_absolute_difference_as_percent_of_the_mean_size": 5.3, "mean_absolute_difference_in_changes_between_members_as_percent_of_their_mean_size": 0.9}, "RPBE against r²SCAN+rVV10": {"on_each_member's_sign": {"agree": 3, "disagree": 0}, "on_each_pair's_order": {"agree": 3, "disagree": 0}, "mean_difference": 0.213, "mean_absolute_difference_as_percent_of_the_mean_size": 17.1, "mean_absolute_difference_in_changes_between_members_as_percent_of_their_mean_size": 13.1}}}, {"quantity": "the energy of the whole removal from the bulk crystal, in eV", "methods_and_checks": ["A model of a step in thermal atomic layer etching. Materials and reagents are varied systematically, so this pair needn't be a known or workable etch. Each value is the energy of its equation's right side less the left, so a large positive one is a very unfavourable step. What isn't in square brackets is a gas. Each gas is the one written molecule, though some would condense or form dimers, as those of Al and Ga do strongly. Plane-wave PAW DFT, with no zero-point terms. Learned potentials proposed the structures, r²SCAN+rVV10 converged them, and any other method is a single point on those. RPBE has no dispersion term, so can put a state that dispersion binds, as it does a large adsorbed molecule, far too high. This sort missed our check against whether acetylacetone etches oxide powders continuously, a little or not at all, which tests only an order. Over 9 cases, the energy of an atom's whole removal from one flat face in r²SCAN+rVV10 put 7 of 20 like pairs (35%) in the measured order, where the mark was 75% and chance gives 50%. So these energies alone don't tell which oxides an acid etches. No other acid was tested. Split afterwards, 4 of 6 pairs of one valence were right, but only 3 of the other 14. The likely reason is that these energies lack the entropy of the gas that is used up, and so favour a metal that takes more ligands. With two or more ligands on the atom, one search alone can miss a far lower form. "], "members": [{"member": "bare bixbyite In₂O₃(111)", "note": "[In's share of the crystal] + 3 iPrOH → In(OiPr)₃ + 1.5 H₂O. It doesn't depend on the face.", "r²SCAN+rVV10": 2.58, "HSE06-D3(BJ)": 2.55, "rev-vdW-DF2": 2.12, "RPBE": 1.64, "ωB97M-V": 2.6}, {"member": "bare α-Al₂O₃(0001)", "note": "[Al's share of the crystal] + 3 iPrOH → Al(OiPr)₃ + 1.5 H₂O. It doesn't depend on the face.", "r²SCAN+rVV10": 2.4, "HSE06-D3(BJ)": 2.5, "rev-vdW-DF2": 2.08, "RPBE": 1.6, "ωB97M-V": 2.38}, {"member": "bare β-Ga₂O₃(010)", "note": "[Ga's share of the crystal] + 3 iPrOH → Ga(OiPr)₃ + 1.5 H₂O. It doesn't depend on the face.", "r²SCAN+rVV10": 1.88, "HSE06-D3(BJ)": 1.87, "rev-vdW-DF2": 1.51, "RPBE": 1.05, "ωB97M-V": 1.89}], "agreement": {"margin": 0.03, "all methods but RPBE": {"on_each_member's_sign": {"agree": 3, "disagree": 0}, "on_each_pair's_order": {"agree": 3, "disagree": 0}}, "all methods": {"on_each_member's_sign": {"agree": 3, "disagree": 0}, "on_each_pair's_order": {"agree": 3, "disagree": 0}}, "HSE06-D3(BJ) against r²SCAN+rVV10": {"on_each_member's_sign": {"agree": 3, "disagree": 0}, "on_each_pair's_order": {"agree": 3, "disagree": 0}, "mean_difference": 0.02, "mean_absolute_difference_as_percent_of_the_mean_size": 2.0, "mean_absolute_difference_in_changes_between_members_as_percent_of_their_mean_size": 18.6}, "rev-vdW-DF2 against r²SCAN+rVV10": {"on_each_member's_sign": {"agree": 3, "disagree": 0}, "on_each_pair's_order": {"agree": 3, "disagree": 0}, "mean_difference": -0.383, "mean_absolute_difference_as_percent_of_the_mean_size": 16.8, "mean_absolute_difference_in_changes_between_members_as_percent_of_their_mean_size": 20.0}, "ωB97M-V against r²SCAN+rVV10": {"on_each_member's_sign": {"agree": 3, "disagree": 0}, "on_each_pair's_order": {"agree": 3, "disagree": 0}, "mean_difference": 0.00333, "mean_absolute_difference_as_percent_of_the_mean_size": 0.7, "mean_absolute_difference_in_changes_between_members_as_percent_of_their_mean_size": 5.7}, "RPBE against r²SCAN+rVV10": {"on_each_member's_sign": {"agree": 3, "disagree": 0}, "on_each_pair's_order": {"agree": 3, "disagree": 0}, "mean_difference": -0.857, "mean_absolute_difference_as_percent_of_the_mean_size": 37.5, "mean_absolute_difference_in_changes_between_members_as_percent_of_their_mean_size": 20.0}}}]}